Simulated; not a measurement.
{"formula": "LiNdOSe", "space_group": "P4/nmm", "property": "relaxed structure and formation energy", "method": {"name": "r²SCAN", "program": "our DFT code", "known_error": "On compounds of trivalent lanthanides with 4f in the core in our tests, it missed measured volumes by 1.5% and five formation enthalpies by 0.1 eV per atom on average. Its competing phases and elements may have used any of our builds. Put on one zero, their energies agreed within 0.13 meV per atom in nine of ten, but about one magnetic run in fifty ended in another state."}, "notes": ["A learned potential took the relaxation's first steps, and DFT finished it. No distortion of lower symmetry was looked for, except any that an order of spins or orbitals brings, so the crystal may be unstable against one.", "The hull is built from a list of measured and predicted phases of these elements, in the same method. Most of those were relaxed by a learned potential and then loosely by DFT, which in a few left the potential's cell as it was.", "Our list of phases has no other structure of this formula, so none was compared.", "Nd is calculated as trivalent, with its 4f electrons held in the core, so their moment and levels are left out. Its PAW file is pslibrary's, regenerated with an added f projector that was set by agreement with VASP.", "Holding 4f in the core leaves false steps in formation energy from one lanthanide to the next. In our tests against measurement, and relative to La₂O₃, the sesquioxides in plain r²SCAN are bound too weakly by 0.4 eV for each Pr, 0.25 for Nd and 0.1 for Sm, and too strongly by up to 0.1 for Tb to Er and 0.2 for Tm. Gd's and Lu's, with 4f in the valence, are 0.15 and 0.2 too weak on that scale. The steps are smaller in alloys. The energy above the hull mostly cancels these steps. A frozen 4f shell overstates the lanthanides' contraction. In our r²SCAN tests against measured cells, insulators' volumes were typically 2% too large with Pr or Nd and 1 to 2% too small with Dy to Tm, against 0.5% too large with Y, La or Lu.", "The gap in r²SCAN is usually too narrow, but the 4f levels that are left out, above all Pr's and Tb's, can really lie inside a wide gap, and make the real one narrower still."], "values": {"formation_energy_eV_per_atom": -2.607, "energy_above_hull_meV_per_atom": 0, "band_gap_eV": 3.21, "gap_is_direct": true, "least_direct_gap_eV": 3.21, "density_g_per_cm3": 5.58, "volume_Å3_per_atom": 18.31, "magnetic_order_without_4f_moments": "none", "dimensions_of_bonding": 3, "is_polar": false, "nearest_neighbours_Å": {"Nd–O": 2.34, "Li–Se": 2.55}, "neighbours": {"Li": "4 Se at 2.55 Å [LiSe₄ tetrahedron, angles 104 to 112°]", "Nd": "4 O at 2.34 Å and 4 Se at 3.35 Å [NdO₄Se₄ square antiprism]", "O": "4 Nd at 2.34 Å", "Se": "4 Li at 2.55 Å and 4 Nd at 3.35 Å"}, "shortest_distances_of_other_pairs_Å": {"Li–Li": 2.85, "Nd–Nd": 3.7, "Li–Nd": 3.89}, "lowest_mixture_of_other_formulas": [{"formula": "Nd2O2Se", "space_group": "P-3m1", "share_of_atoms": 0.625, "formation_energy_eV_per_atom": -3.303, "structure_is_from": "the Materials Project"}, {"formula": "Li2Se", "space_group": "Fm-3m", "share_of_atoms": 0.375, "formation_energy_eV_per_atom": -1.429, "structure_is_from": "the Materials Project"}], "energy_above_that_mixture_meV_per_atom": -6}, "structure": {"origin_choice": 2, "cell": {"a": 4.026, "c": 9.035}, "sites": [["Li", "2a", 0.75, 0.25, 0], ["Nd", "2c", 0.25, 0.25, 0.3689], ["O", "2b", 0.75, 0.25, 0.5], ["Se", "2c", 0.25, 0.25, 0.8271]], "relaxed_in": "r²SCAN", "before_relaxation": {"source": "a calculated one, made by putting other elements into a structure from the Materials Project or the Crystallography Open Database and relaxing it with the learned potential PET-OMat", "space_group": "P4/nmm", "origin_choice": 2, "cell": {"a": 4.039, "c": 9.081}, "sites": [["Li", "2a", 0.75, 0.25, 0], ["Nd", "2c", 0.25, 0.25, 0.3693], ["O", "2b", 0.75, 0.25, 0.5], ["Se", "2c", 0.25, 0.25, 0.8271]]}}, "notes_on_the_results": {"notes": ["Through its 4 Se, Li shares edges with 4 Li and 4 Nd, and corners with 4 Li (Li–Se–Li 104°) and 8 Nd. Through its 4 O and 4 Se, Nd shares faces with 4 Nd, edges with 4 Li and 4 Nd, and corners with 8 Li and 4 Nd.", "The formation energy is relative to bcc Li, double hcp Nd, O₂ molecules and trigonal Se.", "No moments survive from a start with parallel spins.", "The band gap is direct, at Γ."]}, "run_times": {"relaxation_and_ground_state": ["The learned potential PET-OMat, first guess at the structure, which DFT may not use (8 atoms): 4 s on 4 vCPUs (AMD EPYC).", "Our DFT code, r²SCAN single point, 2 runs (8 atoms): 11 s (256 k-points) and 13 s (64 k-points, spin-polarised) on 4 vCPUs (Intel Xeon).", "Our DFT code, r²SCAN relaxation (8 atoms, 64 k-points, 6 steps): 13 s on 4 vCPUs (Intel Xeon).", "Our DFT code, r²SCAN single point with band energies, 2 runs (8 atoms, 64 k-points): 10 s (bands at 3 k-points) and 12 s (bands at 63 k-points) on 4 vCPUs (Intel Xeon).", "Together these used 4.2 vCPU-minutes."]}}